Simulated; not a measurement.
{"subject": "Diffusion of one Co adatom at an A step (with a square microfacet) of Cu(111)", "series": ["Adatoms at an A step (with a square microfacet) of Cu(111), in which the adatom changes", "Co adatoms at an A step (with a square microfacet) of metals' close-packed faces, in which the substrate's metal changes"], "substrate": "The cell has Cu₈₀ and one adatom, in 10.07 × 10.38 Å at 90°, and is 23.7 Å high. It was cut from the fcc crystal (a = 3.561 Å in r²SCAN+rVV10), with close-packed rows along x, and its lowest 40 atoms are held. The slab is the vicinal (3 2 2) face, whose straight steps have no kinks and lie only four or five rows apart. The clean slab was relaxed in each semilocal method, also from one random shake, which found nothing lower by over 0.02 eV. No other reconstruction was tried, whatever the real face does.", "method": {"r²SCAN+rVV10": "Plane-wave PAW in the DFT code, with a cutoff of 510 eV (the middle of a smooth one), 3 × 3 k-points centred on Γ, Gaussian smearing of 0.15 eV extrapolated to zero, and a dipole correction. Spin is collinear, with a free moment. Each site and saddle is converged to 0.03 eV/Å on DFT's own forces, and each saddle's DFT curvature along its path is negative or nearly zero, unless a doubt says otherwise. Forces had an SCF tolerance of 1e-6 eV an atom, which is looser than the default. Each energy had the default, and the program's search for lower electronic states.", "PBEsol": "Converged in the same way at its own lattice constant (+0.1%), with a cutoff of 420 eV. Its points began at r²SCAN+rVV10's, and it had no search of its own for other sites or paths.", "RPBE": "Converged in the same way at its own lattice constant (+3.2%), with a cutoff of 420 eV. Its points began at r²SCAN+rVV10's, and it had no search of its own for other sites or paths.", "search": "The learned potential PET-OMat-S v1.0.0, corrected to this case's 26 r²SCAN+rVV10 points, proposed the structures. From 18 unlike places it found 6 sites and traced 4 paths between sites, and 1 exchange with one surface atom, of which DFT followed the lowest if it came within about 0.6 eV of the hops. Every energy here is DFT's, but which sites a saddle joins, and the stability of each point in other directions, rest on that corrected potential.", "left_out": "The energies have no zero-point or thermal part, and no spin–orbit coupling. The cell is neutral, and the surface has no defects but those named."}, "known_errors": ["Against 5 measured barriers along steps, r²SCAN+rVV10's median error is 35% (0.27 eV), and against 10 measured Ehrlich–Schwoebel barriers it is 0.15 eV (120% of their mean size), with 0.68 eV the worst. PBEsol's are 39% and 136%, and RPBE's 30% and 98%. Always guessing the median measured value would err by 18% and 0.05 eV (44%), so both miss our marks. It was noticed afterwards that one measured descent probably counts from a trap at the step's brink. Counted so, r²SCAN+rVV10's median error falls to 0.10 eV (85%), which still misses. Real steps have kinks, at which descent can be easier. On flat faces, mostly of metals, r²SCAN+rVV10's barriers have a median error of 26% against 87 measurements, which misses our mark of 20%.", "Against 26 measured adsorption energies of metal atoms, nearly all on metals, r²SCAN+rVV10's median error is 26% (0.53 eV; always guessing the measured median gives 15%), and it binds too strongly in 21. That misses our mark of 10%.", "A harder search from other starts, begun on another potential, was made for 7 random cases of this sort (1 slower one had not ended, and may do worse). It changed none of 27 barriers by over 0.03 eV, and 1 more had a value in only one of the searches. Rearranged structures are only met by chance, and it met one over 0.1 eV below the usual search's lowest in none of those cases.", "In 4 random cases at steps, one more layer with a finer k-mesh and more vacuum changed barriers by a mean of 0.02 eV (4% of their mean size) and at most 0.05 eV, and adsorption energies by a mean of 0.01 eV (1% or less of their mean size) and at most 0.01 eV. It changed one case's Ehrlich–Schwoebel barriers by more, from +0.09 to -0.06 eV by a hop, and from -0.07 to -0.16 by exchange. Wider terraces weren't tried. "], "meanings": "An adsorption energy is from the clean slab and the free atom, and is negative where the atom binds. The terrace's hop runs along the step, between the first and second rows behind the edge's own. A barrier for descending counts from the lowest site at the brink, or from the terrace's if the brink has none. An Ehrlich–Schwoebel barrier is the descent's saddle less that of the terrace's hop. In an exchange the adatom takes the place of an atom of the edge, and pushes it out to the step's foot. Exchange on the terrace and along the foot isn't covered, though on some (100) faces it is the terrace's easier move.", "energies_eV": {"barrier for hopping on the terrace": {"r²SCAN+rVV10": 0.041, "PBEsol": 0.05, "RPBE": 0.042}, "barrier for hopping along the step's foot": {"r²SCAN+rVV10": 0.335, "PBEsol": 0.428, "RPBE": 0.33}, "barrier for descending by a hop": {"r²SCAN+rVV10": 0.692, "PBEsol": 0.781, "RPBE": 0.588}, "Ehrlich–Schwoebel barrier, by a hop": {"r²SCAN+rVV10": 0.649, "PBEsol": 0.707, "RPBE": 0.519}, "barrier for descending by exchange": {"r²SCAN+rVV10": 0.372, "PBEsol": 0.289, "RPBE": 0.3}, "Ehrlich–Schwoebel barrier, by exchange": {"r²SCAN+rVV10": 0.329, "PBEsol": 0.215, "RPBE": 0.231}, "energy at the step's foot, from the terrace": {"r²SCAN+rVV10": -0.767, "PBEsol": -0.875, "RPBE": -0.643}, "adsorption energy at the step's foot": {"r²SCAN+rVV10": -3.911, "PBEsol": -4.219, "RPBE": -3.031}}, "agreement_between_methods": ["The barrier for hopping along the step's foot spans 0.098 eV among these 3 methods, or 27% of their mean size.", "The adsorption energy at the step's foot spans 1.188 eV among these 3 methods, or 32% of their mean size.", "Of descent by a hop and descent by exchange, descent by exchange is lower in r²SCAN+rVV10, PBEsol and RPBE.", "They agree on the sign of each energy that more than one of them gives."], "rates_per_second": {"about": "At 25, 100, 250 and 400 °C, for crossing one copy of that saddle from the site that its barrier counts from, by transition-state theory with no tunnelling or recrossing. Every method takes r²SCAN+rVV10's prefactors, which treat the adatom alone, on a held slab, as a quantum harmonic oscillator. The prefactors haven't been checked against measurements, and an error of 0.1 eV in a barrier changes a rate 49-fold at 25 °C and 5.6-fold at 400 °C.", "hopping on the terrace": {"prefactor": "1.6e12, 1.6e12, 1.6e12, 1.6e12 (from vibrations of 1.8, 3.4 and 5.7 THz at the site, and 3.7 and 5.9 THz across the saddle)", "note": "The barrier is under 3 kT from 25 °C in r²SCAN+rVV10, PBEsol and RPBE. The motion is then no longer by separate hops, and the rate is only a scale.", "r²SCAN+rVV10": "3.3e11, 4.5e11, 6.5e11, 8.0e11", "PBEsol": "2.3e11, 3.4e11, 5.3e11, 6.8e11", "RPBE": "3.1e11, 4.4e11, 6.4e11, 7.8e11", "fastest_over_slowest": "1.4, 1.3, 1.2, 1.2"}, "hopping along the step's foot": {"prefactor": "4.2e12, 4.2e12, 4.1e12, 4.1e12 (from vibrations of 3.6, 4.6 and 5.6 THz at the site, and 3.7 and 6.0 THz across the saddle)", "r²SCAN+rVV10": "9.1e6, 1.2e8, 2.5e9, 1.3e10", "PBEsol": "2.4e5, 6.9e6, 3.1e8, 2.6e9", "RPBE": "1.1e7, 1.5e8, 2.7e9, 1.4e10", "fastest_over_slowest": "45, 21, 8.8, 5.4"}, "descending by a hop": {"prefactor": "2.4e12, 2.4e12, 2.4e12, 2.4e12 (from vibrations of 2.8, 2.9 and 6.0 THz at the site, and 3.6 and 5.6 THz across the saddle)", "r²SCAN+rVV10": "4.9e0, 1.1e3, 5.2e5, 1.6e7", "PBEsol": "1.5e-1, 6.8e1, 7.2e4, 3.4e6", "RPBE": "2.8e2, 2.8e4, 5.2e6, 9.5e7", "fastest_over_slowest": "1.8e3, 4.0e2, 72, 28"}, "descending by exchange": {"prefactor": "1.6e12, 1.6e12, 1.6e12, 1.6e12 (assumed to be that for hopping on the terrace, so these rates may be tenfold off or more)", "r²SCAN+rVV10": "8.3e5, 1.5e7, 4.2e8, 2.6e9", "PBEsol": "2.1e7, 2.0e8, 2.7e9, 1.1e10", "RPBE": "1.4e7, 1.4e8, 2.1e9, 9.2e9", "fastest_over_slowest": "25, 13, 6.3, 4.2"}}, "sites_and_saddles_in_r²SCAN+rVV10": {"terrace site": {"nearest_neighbours_A": "2 Cu at 2.34, 1 Cu at 2.48", "distance_beyond_the_edge's_row_A": -3.88, "height_over_the_edge's_row_A": 1.9, "most_displaced_atom_of_the_slab": "Cu, by 0.09 Å", "adatom's_Bader_charge_e": 0.21, "adatom's_Hirshfeld_moment_muB": 2.14, "cell's_moment_muB": 2.14, "change_in_the_work_function_eV": -0.42, "atoms_around_the_adatom_A": "Co 0.00 0.00 0.00; Cu -1.32 0.02 -1.93; Cu 1.33 0.02 -1.92; Cu 0.00 -2.05 -1.39; Cu 0.00 2.11 -2.20; Cu -2.51 -2.08 -1.41; Cu 2.52 -2.08 -1.42; Cu -2.53 2.15 -2.28; Cu 2.53 2.15 -2.28; Cu 0.00 0.32 -4.03"}, "saddle on the terrace": {"energy_over_the_terrace_site_eV": 0.041, "nearest_neighbours_A": "2 Cu at 2.32, 1 Cu at 2.60", "distance_beyond_the_edge's_row_A": -3.12, "height_over_the_edge's_row_A": 1.88, "most_displaced_atom_of_the_slab": "Cu, by 0.13 Å", "adatom's_Bader_charge_e": 0.2, "adatom's_Hirshfeld_moment_muB": 2.14, "cell's_moment_muB": 2.11, "change_in_the_work_function_eV": -0.42, "adatom's_rough_share_of_the_motion_along_the_path": 0.93, "atoms_around_the_adatom_A": "Co 0.00 0.00 0.00; Cu -0.54 0.83 -2.10; Cu 0.82 -1.43 -1.63; Cu -1.70 -1.29 -1.49; Cu 1.96 0.75 -1.92; Cu -0.49 -3.44 -1.21; Cu -3.03 0.79 -2.00; Cu 0.75 2.90 -2.41; Cu 3.30 -1.35 -1.57; Cu -0.49 -1.07 -3.74; Cu -1.79 2.92 -2.43"}, "site at the brink": {"energy_over_the_terrace_site_eV": -0.002, "nearest_neighbours_A": "2 Cu at 2.36, 1 Cu at 2.37", "distance_beyond_the_edge's_row_A": -1.32, "height_over_the_edge's_row_A": 1.87, "most_displaced_atom_of_the_slab": "Cu, by 0.08 Å", "adatom's_Bader_charge_e": 0.18, "adatom's_Hirshfeld_moment_muB": 2.12, "cell's_moment_muB": 2.05, "change_in_the_work_function_eV": -0.43, "atoms_around_the_adatom_A": "Co 0.00 0.00 0.00; Cu -0.01 -1.75 -1.59; Cu 1.28 0.44 -1.94; Cu -1.29 0.44 -1.94; Cu 2.49 -1.65 -1.54; Cu -2.50 -1.65 -1.54; Cu 0.00 2.53 -2.32; Cu 0.00 0.69 -4.07; Cu 1.26 -1.48 -3.65; Cu -1.27 -1.48 -3.65"}, "saddle of the descent by a hop": {"energy_over_the_terrace_site_eV": 0.69, "nearest_neighbours_A": "2 Cu at 2.32", "distance_beyond_the_edge's_row_A": 1.03, "height_over_the_edge's_row_A": 1.62, "most_displaced_atom_of_the_slab": "Cu, by 0.04 Å", "adatom's_Bader_charge_e": 0.16, "adatom's_Hirshfeld_moment_muB": 2.23, "cell's_moment_muB": 2.2, "change_in_the_work_function_eV": -0.38, "adatom's_rough_share_of_the_motion_along_the_path": 0.96, "atoms_around_the_adatom_A": "Co 0.00 0.00 0.00; Cu -1.29 0.69 -1.80; Cu 1.30 0.69 -1.80; Cu 0.00 2.77 -2.10; Cu -1.25 -1.25 -3.35; Cu 1.27 -1.25 -3.35; Cu 0.00 0.89 -3.87"}, "saddle of the descent by exchange": {"energy_over_the_terrace_site_eV": 0.37, "nearest_neighbours_A": "1 Cu at 2.32, 1 Cu at 2.35, 1 Cu at 2.41, 1 Cu at 2.62", "distance_beyond_the_edge's_row_A": -0.61, "height_over_the_edge's_row_A": 1.32, "most_displaced_atom_of_the_slab": "Cu, by 1.25 Å, with its neighbours 1 Cu at 2.25, 1 Co at 2.32, 1 Cu at 2.36, 1 Cu at 2.58, 1 Cu at 2.63 Å", "adatom's_Bader_charge_e": 0.16, "adatom's_Hirshfeld_moment_muB": 2.12, "cell's_moment_muB": 2.14, "change_in_the_work_function_eV": -0.19, "adatom's_rough_share_of_the_motion_along_the_path": 0.32, "atoms_around_the_adatom_A": "Co 0.00 0.00 0.00; Cu -0.69 -1.96 -1.04; Cu 1.15 1.32 -1.56; Cu -1.40 1.26 -1.51; Cu 2.23 -0.82 -1.10; Cu -2.72 -0.77 -1.06; Cu 1.09 -0.67 -3.21; Cu -1.37 -0.68 -3.18; Cu -0.13 3.36 -1.95; Cu -0.14 1.49 -3.66; Cu 3.62 1.24 -1.51; Cu -0.04 -2.90 -2.97"}, "site at the step's foot": {"energy_over_the_terrace_site_eV": -0.767, "nearest_neighbours_A": "2 Cu at 2.39, 2 Cu at 2.48, 1 Cu at 2.49", "distance_beyond_the_edge's_row_A": 2.17, "height_over_the_edge's_row_A": -0.04, "most_displaced_atom_of_the_slab": "Cu, by 0.06 Å", "adatom's_Bader_charge_e": 0.2, "adatom's_Hirshfeld_moment_muB": 2.08, "cell's_moment_muB": 2.04, "change_in_the_work_function_eV": -0.13, "atoms_around_the_adatom_A": "Co 0.00 0.00 0.00; Cu 1.30 0.19 -2.00; Cu -1.30 0.19 -2.00; Cu -1.27 2.10 -0.35; Cu 1.26 2.10 -0.35; Cu 0.00 -1.95 -1.55; Cu 0.00 2.34 -2.46; Cu 2.51 -1.94 -1.55; Cu -2.51 -1.94 -1.55; Cu 0.00 0.52 -4.16"}, "saddle along the step's foot": {"energy_over_the_terrace_site_eV": -0.432, "nearest_neighbours_A": "1 Cu at 2.30, 1 Cu at 2.50, 2 Cu at 2.52", "distance_beyond_the_edge's_row_A": 2.6, "height_over_the_edge's_row_A": -0.06, "most_displaced_atom_of_the_slab": "Cu, by 0.18 Å", "adatom's_Bader_charge_e": 0.23, "adatom's_Hirshfeld_moment_muB": 2.12, "cell's_moment_muB": 2.13, "change_in_the_work_function_eV": -0.2, "adatom's_rough_share_of_the_motion_along_the_path": 0.89, "atoms_around_the_adatom_A": "Co 0.00 0.00 0.00; Cu 0.00 0.64 -2.20; Cu 0.00 2.46 -0.45; Cu 1.25 -1.50 -1.59; Cu -1.25 -1.50 -1.59; Cu 2.51 0.61 -2.00; Cu -2.51 0.61 -2.00; Cu 2.50 2.52 -0.43; Cu -2.50 2.52 -0.43; Cu 0.00 -3.63 -1.21; Cu 1.26 2.77 -2.54; Cu -1.27 2.77 -2.54; Cu 0.00 -1.20 -3.82"}}, "clean_surface": {"work_function_eV": {"r²SCAN+rVV10": 4.75, "PBEsol": 4.77, "RPBE": 4.43}}, "free_atom": {"moment_muB": {"r²SCAN+rVV10": 3.0, "PBEsol": 3.0, "RPBE": 3.0}}, "run_times": ["r²SCAN+rVV10 relaxation of a bulk metal in the DFT code (1 atoms): 8 s on 8 vCPUs (AMD EPYC).", "r²SCAN+rVV10 relaxation of a clean slab (80 atoms): 405 s on 16 vCPUs (AMD EPYC).", "search for sites and paths on the learned potential PET-OMat-S v1.0.0 (81 atoms): 227 s on 8 vCPUs (AMD EPYC).", "r²SCAN+rVV10 single points that steer the search in the DFT code, 7 runs (81 atoms): 369 to 1,101 s each on 16 vCPUs (AMD EPYC, Intel Xeon, Intel Xeon 6975P-C).", "search for sites and paths on the learned potential PET-OMat-S v1.0.0, corrected to the DFT points so far, 3 runs (81 atoms): 172 to 222 s each on 8 vCPUs (AMD EPYC).", "r²SCAN+rVV10 points that settle a minimum, and its search for lower states, in the DFT code, 4 runs (81 atoms): 440 to 4,316 s each on 16 vCPUs (AMD EPYC, AMD EPYC 9755, Intel Xeon 6975P-C).", "r²SCAN+rVV10 points that settle a saddle, and its search for lower states, in the DFT code, 4 runs (81 atoms): 1,248 to 2,887 s each on 16 vCPUs (AMD EPYC, Intel Xeon 6975P-C).", "r²SCAN+rVV10 single point of a clean slab, with the search for lower states, in the DFT code (80 atoms): 692 s on 16 vCPUs (Intel Xeon).", "r²SCAN+rVV10 states of a free atom in the DFT code (1 atoms): 152 s on 8 vCPUs (AMD EPYC).", "r²SCAN+rVV10 single points for the adatom's vibrations in the DFT code, 6 runs (81 atoms): 1,187 to 3,018 s each on 16 vCPUs (AMD EPYC, Intel Xeon, Intel Xeon 6975P-C).", "PBEsol relaxation of a bulk metal in the DFT code (1 atoms): 7 s on 8 vCPUs (AMD EPYC).", "PBEsol relaxation of a clean slab, 2 runs (80 atoms): 28 to 211 s each on 16 vCPUs (AMD EPYC).", "PBEsol single point of a clean slab, with the search for lower states, in the DFT code (80 atoms): 246 s on 16 vCPUs (AMD EPYC).", "PBEsol states of a free atom in the DFT code (1 atoms): 26 s on 8 vCPUs (AMD EPYC).", "PBEsol points that settle a minimum, and its search for lower states, in the DFT code, 3 runs (81 atoms): 312 to 838 s each on 16 vCPUs (AMD EPYC, Intel Xeon).", "PBEsol points that settle a saddle, and its search for lower states, in the DFT code, 4 runs (81 atoms): 424 to 688 s each on 16 vCPUs (AMD EPYC, Intel Xeon).", "RPBE relaxation of a bulk metal in the DFT code (1 atoms): 6 s on 8 vCPUs (AMD EPYC).", "RPBE relaxation of a clean slab, 2 runs (80 atoms): 34 to 251 s each on 16 vCPUs (AMD EPYC).", "RPBE single point of a clean slab, with the search for lower states, in the DFT code (80 atoms): 239 s on 16 vCPUs (AMD EPYC).", "RPBE states of a free atom in the DFT code (1 atoms): 30 s on 8 vCPUs (AMD EPYC).", "RPBE points that settle a minimum, and its search for lower states, in the DFT code, 3 runs (81 atoms): 491 to 695 s each on 16 vCPUs (Intel Xeon).", "RPBE points that settle a saddle, and its search for lower states, in the DFT code, 4 runs (81 atoms): 621 to 1,931 s each on 16 vCPUs (AMD EPYC, Intel Xeon)."]}